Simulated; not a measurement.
{"film": "amorphous In–Ga–Zn oxide (In:Ga:Zn = 10:1:1)", "defect": "an oxygen vacancy", "method": "Plane-wave PAW DFT in VASP 6.6.1, with the potentials In_d, Ga_d_GW, Zn, O and H, at 450 eV, in a periodic amorphous cell of about 72 metal atoms, made self-consistent at the one k-point (¼, ¼, ¼). Each run begins with a rough one in PBEsol, which in a charged cell gives a BRMIX warning, as it starts from neutral atoms. Every run is a single point at a structure that r²SCAN relaxed in our DFT code, in a cell that a learned potential had quenched. A defect's structure is a minimum from a search about one site. It needn't be the lowest there, nor its charge the stable one. The cell has one defect for about 100 O, and a uniform background cancels any charge. Its O are matched to the perfect film's by the least movement, which also names any vacant site, and a distance from the defect is from the nearest of that site and its H. The O K edge is the absorption of X-rays by one O's 1s electron, in the dipole approximation, as the mean of three polarisations. The cell is made self-consistent, without spin, with a whole 1s electron or half of one taken from that O and from the cell, in the meta-GGA r²SCAN or LAK. With that density held, the empty levels are found at four special k-points. A line's energy is its level, plus the cost in total energy of the whole hole in the same functional, plus one constant for each method, which puts crystalline ZnO's highest peak at 537.6 eV, the median of seven published spectra, which span 1.1 eV. Lines are Gaussians, 1 eV wide at half height, and there are no vibrations or excitations of a second electron. Everything is for 528 to 548 eV. The edge is where the cross-section first reaches 0.25 Mb, the mean energy is weighted by it, and a peak is a maximum that stands out by 3% of the highest. An initial-state shift is the depth of r²SCAN's 1s level with no hole, less the mean in the perfect cell. For that, the levels of the half of the atoms that lie furthest from the defect are aligned with the perfect cell's. The O is the hydroxyl's, or at a vacancy the one within 4 Å whose level the vacancy changes most, up or down. It's compared with the O at the same site of the perfect film. A film's spectrum would be the mean over all its O. In, Ga and Zn count as bonded to O within 2.65, 2.35 and 2.5 Å, and to H within 2.45, 2.2 and 2.25, and H to O within 1.3.", "film's_making": "The film is modelled by 7 cubic, periodic and stoichiometric cells of 177 atoms, with no surface and no hydrogen of their own. A learned potential cooled each from a melt, at 30 K/ps from 1,900 to 700 K, at no pressure. Most compositions were cooled more slowly, but those like this one then tend to crystallise. 1 more of this film's cells was dropped for beginning to crystallise. r²SCAN relaxed the cells to zero pressure, though a cube keeps a shear stress of about 1 GPa, and aged them: it put a vacancy (neutral, and +2) or a proton at each O, or a hydride beside each metal atom, relaxed, undid that and relaxed again, and kept any form that was over 0.04 eV lower with no O–O or metal–metal bond. A wider search can still find lower ones. A sputtered or ALD film isn't made so, and its structure may differ.", "known_errors": "At three sites in r²SCAN with a whole hole, a 3×3×3 mesh in place of the four k-points changed the cross-section by 1% on average, and moved the edge and peaks by at most 0.1 eV, though a faint peak can come or go. No larger cell was tried, and no second code has repeated a spectrum.", "lab_check": "Six measured peaks of crystalline β-Ga₂O₃, In₂O₃ and Mg(OH)₂ were compared with our nearest ones. On the scale that we had fixed beforehand, from the highest peaks of ZnO and MgO, r²SCAN's with a whole hole were 1.0 eV off on average, or 30% of the peaks' spacing, which misses our bar of 15%. That matched different peaks of MgO, so after seeing the spectra we set the scale here on ZnO alone. On it the miss is 0.5 eV (15%) with a whole hole in either functional, which is no fresh test. Half a hole does as well on the oxides, but gives no separate first peak in the hydroxide. The heights weren't checked, and we found no measured spectrum of a film like these or of a defect.", "series": "O K edges: oxygen vacancies in amorphous In–Ga–Zn oxide (In:Ga:Zn = 10:1:1)", "cell": {"name": "cell 4, site 117", "atoms_with_no_defect": "In60 Ga6 Zn6 O105", "side_Å": 13.36, "film's_density_g/cm³": 6.57}, "charge": "0", "metals_about_the_vacant_site_in_the_perfect_film": "In3", "atoms_within_4_Å_of_the_defect_or_described_below,_by_their_numbers_in_this_cell,_xyz_in_Å": "the vacant site: 0.00 0.00 0.00; In 59: -0.83 0.91 0.74; In 51: 1.07 -1.39 1.13; In 33: 1.38 0.82 -1.57; O 89: 2.08 -1.05 -0.80; O 173: -2.09 1.47 -0.84; O 103: 2.14 2.01 -0.05; O 79: -0.10 0.44 -2.91; O 93: 0.17 -2.95 -0.51; O 112: -2.39 0.44 2.06; In 44: -2.10 0.10 -2.39; O 98: -0.61 -2.01 2.40; O 156: -0.21 2.83 1.52; O 150: -2.50 -1.71 -1.58; In 10: 1.19 -2.53 -2.27; O 154: 2.71 -0.58 2.45; Ga 61: -1.99 -1.06 3.06; Ga 65: 1.52 3.36 1.07", "about_this_form": ["In r²SCAN this form's highest filled level lies 0.3 to 0.7 eV under the conduction edge. "], "O": "atom 156", "is": "the most changed O within 4 Å", "neighbours_(and_how_many_O_each_metal_has)": "Ga at 1.86 Å (4 O), In at 2.06 Å (5 O), In at 2.17 Å (3 O)", "from_the_defect_Å": 3.22, "in_the_perfect_film": "Ga at 1.88 Å (4 O), In at 2.06 Å (4 O), In at 2.07 Å (5 O)", "moved_from_there_Å": 0.16, "initial-state_shift_in_r²SCAN_eV": 0.43, "of_which_the_change_from_the_perfect_film_eV": -0.42, "absorption_in_the_perfect_film": {"cross-section_in_Mb_at_every_0.5_eV_from_528_eV": {"r²SCAN, whole hole": "0.00 0.00 0.00 0.00 0.00 0.01 0.07 0.16 0.27 0.50 0.84 1.03 0.96 0.92 0.94 0.91 0.83 0.67 0.58 0.58 0.60 0.58 0.55 0.52 0.54 0.51 0.49 0.52 0.45 0.38 0.36 0.35 0.32 0.29 0.30 0.32 0.35 0.34 0.33 0.34 0.32", "r²SCAN, half a hole": "0.00 0.00 0.00 0.00 0.00 0.02 0.08 0.19 0.33 0.51 0.74 0.88 0.88 0.93 1.00 1.11 1.04 0.88 0.81 0.78 0.74 0.73 0.69 0.71 0.66 0.62 0.68 0.65 0.53 0.48 0.47 0.43 0.37 0.36 0.36 0.39 0.39 0.36 0.37 0.36 0.35", "LAK, whole hole": "0.00 0.00 0.00 0.00 0.00 0.02 0.10 0.17 0.27 0.55 0.90 1.03 0.92 0.89 0.91 0.88 0.79 0.64 0.56 0.57 0.58 0.55 0.53 0.51 0.52 0.48 0.46 0.50 0.45 0.38 0.35 0.34 0.31 0.29 0.29 0.31 0.35 0.33 0.32 0.33 0.31"}, "peaks_in_eV_(and_Mb)": {"r²SCAN, whole hole": "533.5 (1.04), 546.1 (0.36)", "r²SCAN, half a hole": "535.6 (1.12), 541.1 (0.69), 545.7 (0.40)", "LAK, whole hole": "533.4 (1.03), 534.9 (0.91), 541.5 (0.50), 546.1 (0.35)"}, "edge_eV": {"r²SCAN, whole hole": 531.94, "r²SCAN, half a hole": 531.73, "LAK, whole hole": 531.94}, "mean_energy_eV": {"r²SCAN, whole hole": 538.33, "r²SCAN, half a hole": 538.55, "LAK, whole hole": 538.26}}, "absorption_with_the_defect": {"cross-section_in_Mb_at_every_0.5_eV_from_528_eV": {"r²SCAN, whole hole": "0.00 0.00 0.00 0.00 0.01 0.04 0.15 0.29 0.38 0.51 0.70 0.84 0.98 1.06 0.94 0.82 0.69 0.60 0.59 0.65 0.66 0.60 0.58 0.62 0.58 0.56 0.54 0.43 0.36 0.35 0.35 0.32 0.27 0.24 0.24 0.26 0.29 0.33 0.34 0.33 0.34", "r²SCAN, half a hole": "0.00 0.00 0.00 0.01 0.03 0.08 0.18 0.30 0.43 0.54 0.62 0.77 0.92 1.02 1.08 1.04 0.88 0.76 0.77 0.83 0.79 0.74 0.79 0.76 0.74 0.77 0.66 0.53 0.48 0.46 0.43 0.38 0.31 0.28 0.28 0.30 0.34 0.37 0.37 0.37 0.38", "LAK, whole hole": "0.00 0.00 0.00 0.00 0.01 0.06 0.19 0.31 0.38 0.53 0.71 0.83 0.97 1.06 0.91 0.76 0.65 0.59 0.60 0.64 0.63 0.58 0.56 0.60 0.55 0.53 0.52 0.42 0.35 0.34 0.33 0.29 0.25 0.22 0.23 0.26 0.30 0.33 0.33 0.31 0.33"}, "peaks_in_eV_(and_Mb)": {"r²SCAN, whole hole": "534.4 (1.06), 537.8 (0.67), 539.5 (0.62)", "r²SCAN, half a hole": "535.1 (1.08), 537.6 (0.83), 539.1 (0.79), 540.4 (0.77)", "LAK, whole hole": "534.4 (1.06), 537.7 (0.64), 539.5 (0.60)"}, "edge_eV": {"r²SCAN, whole hole": 531.34, "r²SCAN, half a hole": 531.28, "LAK, whole hole": 531.21}, "mean_energy_eV": {"r²SCAN, whole hole": 538.16, "r²SCAN, half a hole": 538.34, "LAK, whole hole": 538.07}}, "change_from_the_perfect_film_eV": {"edge": {"r²SCAN, whole hole": -0.61, "r²SCAN, half a hole": -0.45, "LAK, whole hole": -0.73}, "mean energy": {"r²SCAN, whole hole": -0.17, "r²SCAN, half a hole": -0.21, "LAK, whole hole": -0.19}}, "run_times": ["r²SCAN ground state, with core levels and field gradients, in VASP, 2 runs (176 to 177 atoms): 661 to 740 s each on 16 vCPUs (Intel Xeon).", "r²SCAN single point with a core hole, and its absorption at that density, in VASP, 2 runs (176 to 177 atoms): 2,120 to 2,400 s each on 16 vCPUs (AMD EPYC, Intel Xeon).", "r²SCAN single point with half a core hole, and its absorption at that density, in VASP, 2 runs (176 to 177 atoms): 1,928 to 2,782 s each on 16 vCPUs (Intel Xeon).", "LAK single point with a core hole, and its absorption at that density, in VASP, 2 runs (176 to 177 atoms): 2,729 to 3,447 s each on 16 vCPUs (AMD EPYC, Intel Xeon).", "LAK ground state, with core levels and field gradients, in VASP, 2 runs (176 to 177 atoms): 672 to 1,038 s each on 16 vCPUs (AMD EPYC, Intel Xeon)."]}